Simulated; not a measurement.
{"formula": "Cs4RbK3F8", "space_group": "R-3m", "property": "Bader charges", "method": {"name": "r²SCAN, with Bader's analysis of the density", "program": "our DFT code", "known_error": "In our tests on over 100 crystals, our DFT code's and VASP's mean charges of an element differed by 0.01 e in the median, and by about 0.3 e at most, in perchlorates, where our DFT code's match a calculation with all the electrons."}, "notes": ["A Bader charge is not an oxidation state: in a salt it's usually smaller, and in an alloy it also counts how the atoms share the space.", "Our own script averages the atoms' charges, and gives any maximum of the density on a bond between two like atoms of a non-metal or metalloid to those atoms.", "The remaining notes are on the crystal's structure and ground state.", "The gap of a halide in r²SCAN is typically 25 to 35% too narrow, by our tests."], "values": {"mean_charges_e": {"Cs": 0.88, "Rb": 0.88, "K": 0.88, "F": -0.88}, "mean_basin_volumes_Å3": {"Cs": 34.4, "Rb": 25.8, "K": 20.7, "F": 18.3}}, "structure": {"cell": {"a": 8.053, "c": 19.868}, "sites": [["Cs", "3a", 0, 0, 0], ["Cs", "9e", 0.5, 0, 0], ["Rb", "3b", 0, 0, 0.5], ["K", "9d", 0.5, 0, 0.5], ["F", "6c", 0, 0, 0.2403], ["F", "18h", 0.1633, 0.8367, 0.0923]], "relaxed_in": "r²SCAN", "starting_structure": "a calculated one from the Alexandria database"}, "ground_state": {"method": "r²SCAN", "program": "our DFT code", "energy_above_hull_meV_per_atom": 21, "magnetic_order": "none"}, "run_times": {"this_property": ["Our DFT code, r²SCAN single point with Bader charges (16 atoms, 5×5×5 k-mesh): 22 s on 4 vCPUs (Intel Xeon)."]}}